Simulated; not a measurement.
{"formula": "Ca3Ga3Ge2", "space_group": "Cmcm", "property": "optical response and colour of a metal", "method": {"name": "r²SCAN", "program": "dft", "known_error": "In our tests on 21 metals, its reflectance near 633 nm missed the measured one by 4 percentage points in the median, but by 19 to 28 in copper, TiN and AuAl₂, and in an earlier test by 38 in VN."}, "notes": ["The spectrum is that of independent particles, without local fields or spin–orbit coupling. The free electrons' damping isn't calculated, but taken as 0.1 eV. The transitions between bands are smeared by 0.1 eV, and their lifetimes, which would smooth peaks and dips, are left out.", "A reflectance is a flat surface's at normal incidence, and the colour is that of its mirror reflection in daylight. They and ε are means over polarisations. The film is free-standing and has that mean ε, and the sunlight is AM1.5G. The sphere is far smaller than the wavelength, and a value for a range is a mean over photon energy.", "The lowest plasmon is taken as the first energy at which ε₁ rises through zero with an ε₂ under 2, or under 5 if that zero is sharp. The strongest peak of energy loss can lie far higher. Over 8 eV ε₁ often grazes zero, so the plasmon can be many eV wide, and another zero could have counted. Its energy hasn't been tested against measurement."], "structure": {"cell": {"a": 4.092, "b": 11.449, "c": 15.918}, "sites": [["Ca", "4c", 0, 0.0569, 0.25], ["Ca", "8f", 0, 0.3484, 0.0918], ["Ga", "4c", 0, 0.7861, 0.25], ["Ga", "8f", 0, 0.0631, 0.0591], ["Ge", "8f", 0, 0.3509, 0.6182]], "relaxed_in": "r²SCAN", "starting_structure": "a calculated one from the Alexandria database"}, "values": {"unscreened_plasma_energy_of_free_electrons_eV": 2.96, "least_unscreened_plasma_energy_over_polarisations_eV": 1.74, "polarisation_of_plasmon_and_onset": "along a", "lowest_plasmon_eV": 13.2, "interband_onset_eV": null, "reflectance_percent": {"450 nm": 51, "550 nm": 51, "633 nm": 46, "650 nm": 46}, "permittivity_at_633_nm": {"ε1": 8.7, "ε2": 17}, "interband_ε2": {"0.5 eV": 17, "0.75 eV": 23, "1 eV": 17, "1.25 eV": 17, "1.5 eV": 15, "2 eV": 17, "3 eV": 15, "5 eV": 6.8}, "colour_CIELAB": {"L*": 76, "a*": -1, "b*": -1, "C*": 2}, "sunlight_absorbed_by_an_opaque_piece_percent": 52, "daylight_through_a_10_nm_film_percent": 24, "width_of_hyperbolic_range_eV": 0.23, "absorption_of_a_small_sphere_in_water_um2_per_um3": {"400 to 700 nm": 13, "700 to 1350 nm": 5.6}, "mean_interband_ε2_from_800_to_2500_nm": 18}, "ground_state": {"method": "r²SCAN", "program": "dft", "energy_above_hull_meV_per_atom": 52, "magnetic_order": "none"}, "notes_on_the_results": {"notes": ["The free electrons' plasma energy is 2.96 eV (4.0 along a, 2.7 along b and 1.7 along c). The plasmon is given for light polarised along a, where the crystal conducts best. That polarisation's ε₁ first rises through zero at 0.90 eV, but with an ε₂ of 12 that is too damped to count as a plasmon. The lowest zero that is sharp, or has little loss, is the plasmon at 13.20 eV.", "Up to 8 eV, the mean ε₂ of the transitions between bands has local peaks of 23 at 0.7 eV and 20 at 2.2 eV. For light polarised along a, the ε₂ of the transitions between bands is already over 1 at 0.3 eV, the lowest energy that is looked at, so no onset is given. A clear window, in which it stays under 1 just above the plasmon, is looked for only where the plasmon lies under 5 eV.", "At 633 nm, depending on the polarisation, it reflects 42% along a, 44% along b and 52% along c, a contrast of 10 points.", "The absorption of a small sphere of it in water has no strong, clear peak between 0.5 and 5 eV, but rises to 76 μm² per μm³ by 5 eV. The sphere's plasmon needs ε₁ near −3.5 and a small ε₂.", "From 0.32 eV to 0.55 eV the crystal is hyperbolic: ε₁ is negative for one polarisation and positive for another, and in both larger in size than ε₂. The loss matters least at 0.44 eV, where ε is −59 + 24i along a, −15 + 23i along b and 36 + 29i along c. Its lower end is set by the positive ε₁, and just beyond it ε is 26 + 27i along c. Its upper end is set by the positive ε₁, and just beyond it ε is 38 + 38i along c."]}, "run_times": {"this_property": ["r²SCAN single point with independent-particle optics (16 atoms, 192 k-points, 234 bands, k·p interpolation between the k-points): 2.4 min on 16 vCPUs (Intel Xeon)."]}}